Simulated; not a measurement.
{"formula": "BaBiMgF7", "space_group": "P2_1/c", "property": "elastic stiffness", "method": {"name": "r²SCAN, from the stresses under strains of about 1% with the atoms relaxed, at 0 K", "program": "dft", "known_error": "In our tests of r²SCAN on semiconductors and insulators without moments, the bulk modulus was typically 6% from the measured one (167 crystals), and the shear modulus 4%, mostly too high (57)."}, "notes": ["The constants are the independent ones, in Voigt's notation, with x along a and y in the plane of a and b.", "The first three moduli are a polycrystal's, as Hill's means of Reuss's and Voigt's bounds, and they give the sound speeds and the Debye temperature. The hydrostatic bulk modulus is a single crystal's, in the limit of zero pressure. The minimum conductivity is Cahill's estimate of what vibrations alone would carry in the same solid fully disordered, at high temperature, and isn't the crystal's.", "An elastically stable crystal can still have unstable vibrations.", "The values leave out spin–orbit coupling.", "The remaining notes are on the crystal's structure and ground state.", "Without spin–orbit coupling, the gap in r²SCAN of a compound of Pb, Bi or Po can be far wider than the real one, as it is in PbTe and Bi₂Te₃.", "With spin–orbit coupling a gap in r²SCAN is usually too narrow, so it needn't be nearer the real one than the gap without."], "caution": "The crystal's structure or ground state is in some doubt; see the notes after the results.", "values": {"bulk_modulus_GPa": 48.5, "shear_modulus_GPa": 21.6, "young_modulus_GPa": 56.5, "poisson_ratio": 0.31, "elastically_stable": true, "elastic_constants_GPa": {"C11": 65.5, "C12": 48.8, "C13": 30.1, "C22": 93.5, "C23": 31.1, "C33": 89.0, "C44": 20.8, "C55": 18.5, "C66": 34.2, "C15": 10.1, "C25": 1.4, "C35": 13.0, "C46": -6.0}, "density_g_per_cm3": 5.71, "hydrostatic_bulk_modulus_GPa": 45.0, "bulk_modulus_bounds_GPa": [45.0, 52.0], "shear_modulus_bounds_GPa": [19.4, 23.9], "universal_anisotropy_index": 1.3, "bulk_over_shear_modulus": 2.24, "young_moduli_along_x_y_z_GPa": [34.5, 53.0, 68.6], "linear_compressibilities_along_x_y_z_per_TPa": [12.0, 1.84, 8.37], "longitudinal_sound_speed_km_per_s": 3.68, "transverse_sound_speed_km_per_s": 1.95, "mean_sound_speed_km_per_s": 2.18, "debye_temperature_K": 265, "minimum_lattice_thermal_conductivity_W_per_m_K": 0.7}, "structure": {"cell": {"a": 5.595, "b": 10.859, "c": 9.663, "beta": 93.56}, "sites": [["Ba", "4e", 0.247, 0.155, 0.0262], ["Bi", "4e", 0.2745, 0.5785, 0.1382], ["Mg", "4e", 0.2067, 0.6483, 0.7937], ["F", "4e", 0.0037, 0.7096, 0.2268], ["F", "4e", 0.077, 0.1128, 0.5914], ["F", "4e", 0.0922, 0.551, 0.6383], ["F", "4e", 0.3178, 0.7292, 0.9707], ["F", "4e", 0.3535, 0.0016, 0.3845], ["F", "4e", 0.3948, 0.5198, 0.35], ["F", "4e", 0.478, 0.7492, 0.2254]], "relaxed_in": "r²SCAN", "starting_structure": "a calculated one from the Alexandria database"}, "ground_state": {"method": "r²SCAN", "program": "dft", "energy_above_hull_meV_per_atom": 43, "magnetic_order": "none"}, "notes_on_the_results": {"notes": ["The remaining notes are on the crystal's structure and ground state.", "The ground state's band edges weren't searched for again with spin–orbit coupling, so its gap with that may be too wide."]}, "run_times": {"this_property": ["r²SCAN relaxation in a fixed cell for the elastic constants, 9 runs (40 atoms, 45 k-points): from 19 s (1 step) to 99 s (6 steps) on 16 vCPUs (Intel Xeon), summing to 9.3 min."]}}